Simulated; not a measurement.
{"formula": "Sc3Si2", "space_group": "P4/mbm", "property": "Bader charges", "method": {"name": "r²SCAN, with Bader's analysis of the density", "program": "our DFT code", "known_error": "In our tests on over 100 crystals, our DFT code's and VASP's mean charges of an element differed by 0.01 e in the median, and by about 0.3 e at most, in perchlorates, where our DFT code's match a calculation with all the electrons."}, "notes": ["Sites are numbered by element in the order of the structure's list, and are given only where an element's atoms differ by 0.05 e or more.", "A Bader charge is not an oxidation state: in a salt it's usually smaller, and in an alloy it also counts how the atoms share the space.", "Our own script averages the atoms' charges, and gives any maximum of the density on a bond between two like atoms of a non-metal or metalloid to those atoms.", "Electrons between the atoms, as in an electride, count as an atom's unless the density has a maximum there."], "caution": "The crystal's structure or ground state is in some doubt; see the notes after the results.", "values": {"mean_charges_e": {"Sc": 1.28, "Si": -1.92}, "charges_of_unlike_sites_e": {"Sc1": 1.01, "Sc2": 1.42}, "mean_basin_volumes_Å3": {"Sc": 13.8, "Si": 27.7}}, "structure": {"cell": {"a": 7.011, "c": 3.944}, "sites": [["Sc", "2a", 0, 0, 0], ["Sc", "4h", 0.1745, 0.6745, 0.5], ["Si", "4g", 0.3781, 0.8781, 0]], "relaxed_in": "r²SCAN", "starting_structure": "a calculated one from the Open Quantum Materials Database"}, "ground_state": {"method": "r²SCAN", "program": "our DFT code", "energy_above_hull_meV_per_atom": 54, "magnetic_order": "ferromagnetic", "kind_of_order_is_decided_in_this_method": false}, "notes_on_the_results": {"notes": ["The remaining notes are on the crystal's structure and ground state.", "The magnetic order is undecided, since the lowest states are too close to rank with confidence. DFT often gives a metal weak moments that the real one lacks, so this one's may not be real."]}, "run_times": {"this_property": ["Our DFT code, r²SCAN single point with Bader charges (10 atoms, 448 k-points, spin-polarised): 15 s on 16 vCPUs (AMD EPYC)."]}}